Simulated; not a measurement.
{"formula": "Tl5Np2Cl12", "space_group": "P1", "property": "orbital make-up of the electronic states", "method": {"name": "r²SCAN+U (U = 1 eV on Np), with Löwdin's projections of the states", "program": "dft", "known_error": "We haven't tested it with a U on an f shell, and without a U another choice of orbitals often changes a share by 10 to 60% of itself, and typically moves a centre by 0.1 eV, or by 0.3 for an early metal's d and 0.7 for a metal's p."}, "notes": ["The DFT code projects the states on free atoms' orbitals, made orthogonal by Löwdin's method, and our own script averages over energy, so counts and shares are approximate.", "A shell's centre is the mean energy of the middle 80% of its filled states, over all its element's atoms, and its marks are the means around their 10% and 90% points. Its count includes its share of the bonds, so a formally empty shell has one too.", "Energies are from the valence-band top, and states are counted down to −12 eV, or −17 for Tl 6s, Tl 6p, Np 6d and Cl 3p. A shell may have gaps between its marks, so its centre is a mean and needn't be a level. Weight in a distant band can pull a mark far out, and the centre too.", "The U lowers the filled states of the shell that it acts on and raises the empty ones, so these figures depend on its size.", "In reality the 5f states of Np are much changed by spin–orbit coupling and by correlation, which are left out, so their figures are only a rough guide.", "The shares of the highest filled and the lowest empty state are means over any states that are degenerate with them. Those within 0.3 eV can differ, since a flatter band nearby can outweigh that state.", "The rest of the states lies in shells that aren't named, such as most elements' outer s, or in no orbital, as between the atoms. Most metals' empty p shells aren't projected on, so their neighbours' counts and shares take in part of that weight.", "The d shell of Np is wide enough to take in part of the neighbours' states, so its weight in the filled states can be too high.", "These states are calculated without spin–orbit coupling, which would split Tl 6p.", "The remaining notes are on the crystal's structure and ground state.", "The ground state's moments on neptunium are the spins alone, without the orbital moments that spin–orbit coupling brings. The real moments on neptunium, and their order, may be quite different, or they may vanish.", "With spin–orbit coupling a gap in r²SCAN+U is usually too narrow, so it needn't be nearer the real one than the gap without.", "r²SCAN+U can choose the wrong magnetic order, or give one to a crystal that really has none.", "With a U, an order of the f orbitals can distort a crystal far more than it really does."], "caution": "The crystal's structure or ground state is in some doubt; see the notes after the results.", "values": {"filled_shells": {"Tl 6s": {"electrons_per_atom": 2.0, "centre_eV": -3.34, "lower_mark_eV": -4.7, "upper_mark_eV": -0.5}, "Tl 6p": {"electrons_per_atom": 0.7, "centre_eV": null, "lower_mark_eV": null, "upper_mark_eV": -0.9}, "Np 6d": {"electrons_per_atom": 1.8, "centre_eV": null, "lower_mark_eV": null, "upper_mark_eV": -2.7}, "Np 5f": {"electrons_per_atom": 4.0, "centre_eV": -1.45, "lower_mark_eV": -3.4, "upper_mark_eV": -0.1}, "Cl 3p": {"electrons_per_atom": 5.4, "centre_eV": -2.67, "lower_mark_eV": -4.5, "upper_mark_eV": -0.9}}, "shares_within_0.3_eV_of_the_valence_band_top_percent": {"Np 5f": 43, "Cl 3p": 40, "Tl 6s": 14, "Tl 6p": 2, "the rest": 1}, "shares_within_0.3_eV_of_the_conduction_band_bottom_percent": {"Np 5f": 83, "Cl 3p": 14, "Np 6d": 1, "the rest": 2}, "shares_of_the_highest_filled_state_percent": {"Np 5f": 74, "Cl 3p": 21, "Tl 6s": 3, "Tl 6p": 1, "the rest": 1}, "shares_of_the_lowest_empty_state_percent": {"Np 5f": 86, "Cl 3p": 8, "Np 6d": 4, "the rest": 1}, "other_spins_edge_below_the_valence_band_top_eV": 0.18, "other_spins_edge_above_the_conduction_band_bottom_eV": 0.91, "top_and_bottom_have_opposite_spins": false}, "structure": {"cell": {"a": 8.327, "b": 9.685, "c": 10.02, "alpha": 109.92, "beta": 90.08, "gamma": 115.13}, "sites": [["Tl", "1a", 0, 0, 0], ["Tl", "1a", 0.0412, 0.0983, 0.6147], ["Tl", "1a", 0.3243, 0.6494, 0.7371], ["Tl", "1a", 0.5897, 0.1988, 0.8516], ["Tl", "1a", 0.6497, 0.2908, 0.4645], ["Np", "1a", 0.0698, 0.6445, 0.2333], ["Np", "1a", 0.5726, 0.6461, 0.2378], ["Cl", "1a", 0.2034, 0.9258, 0.7718], ["Cl", "1a", 0.2235, 0.954, 0.2998], ["Cl", "1a", 0.2947, 0.6094, 0.0495], ["Cl", "1a", 0.3235, 0.6742, 0.4198], ["Cl", "1a", 0.4143, 0.3219, 0.1634], ["Cl", "1a", 0.4415, 0.366, 0.6933], ["Cl", "1a", 0.7212, 0.9289, 0.7675], ["Cl", "1a", 0.7476, 0.9694, 0.3062], ["Cl", "1a", 0.819, 0.6226, 0.0488], ["Cl", "1a", 0.848, 0.6719, 0.4227], ["Cl", "1a", 0.9086, 0.3346, 0.1652], ["Cl", "1a", 0.927, 0.373, 0.697]], "relaxed_in": "r²SCAN+U (U = 1 eV on Np)", "starting_structure": "a calculated one from the Alexandria database"}, "ground_state": {"method": "r²SCAN+U", "program": "dft", "energy_above_hull_meV_per_atom": 113, "magnetic_order": "ferromagnetic", "kind_of_order_is_decided_in_this_method": false}, "notes_on_the_results": {"notes": ["Part of Tl 6p lies far down, among the s bands, which pull its lower mark down to −14.0 eV, and can pull its centre too, which comes out at −4.19 eV, so neither is given as a value.", "Part of Np 6d lies far down, among the s bands, which pull its lower mark down to −15.7 eV, and can pull its centre too, which comes out at −5.86 eV, so neither is given as a value.", "The remaining notes are on the crystal's structure and ground state.", "The crystal's structure is within 0.1 Å of space group C2.", "The crystal's relaxation began in space group C2/m with 19 atoms in the primitive cell, and didn't keep that symmetry.", "The magnetic order is undecided, since the lowest states are too close to rank with confidence.", "The electrons with a U may settle in several states, and this is the lowest that a search found in this cell."]}, "run_times": {"this_property": ["r²SCAN+U single point with density of states (19 atoms, 4×4×4 k-mesh, 336-point k-mesh for the density of states, spin-polarised): 16 min on 16 vCPUs (Intel Xeon)."]}}